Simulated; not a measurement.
{"formula": "K2OsNCl5", "space_group": "Pnma", "property": "elastic stiffness", "method": {"name": "r²SCAN, from the stresses under strains of about 1% with the atoms relaxed, at 0 K", "program": "dft", "known_error": "In our tests of r²SCAN on semiconductors and insulators without moments, the bulk modulus was typically 6% from the measured one (167 crystals), and the shear modulus 4%, mostly too high (57)."}, "notes": ["The constants are the independent ones, in Voigt's notation, with x along a and y in the plane of a and b.", "The first three moduli are a polycrystal's, as Hill's means of Reuss's and Voigt's bounds, and they give the sound speeds and the Debye temperature. The hydrostatic bulk modulus is a single crystal's, in the limit of zero pressure. The minimum conductivity is Cahill's estimate of what vibrations alone would carry in the same solid fully disordered, at high temperature, and isn't the crystal's.", "An elastically stable crystal can still have unstable vibrations.", "The values leave out spin–orbit coupling.", "The remaining notes are on the crystal's structure and ground state.", "The gap of a halide in r²SCAN is typically 25 to 35% too narrow, by our tests."], "structure": {"cell": {"a": 13.258, "b": 9.89, "c": 6.854}, "sites": [["K", "8d", 0.1471, 0.001, 0.1644], ["Os", "4c", 0.4106, 0.25, 0.164], ["N", "4c", 0.0051, 0.25, 0.4873], ["Cl", "4c", 0.0005, 0.25, 0.0373], ["Cl", "4c", 0.2511, 0.25, 0.4], ["Cl", "4c", 0.2814, 0.25, 0.9246], ["Cl", "8d", 0.1048, 0.5119, 0.6888]], "relaxed_in": "r²SCAN", "starting_structure": "a measured one from the Crystallography Open Database"}, "values": {"bulk_modulus_GPa": 15.2, "shear_modulus_GPa": 8.4, "young_modulus_GPa": 21.3, "poisson_ratio": 0.27, "elastically_stable": true, "elastic_constants_GPa": {"C11": 25.2, "C12": 11.3, "C13": 7.7, "C22": 31.8, "C23": 12.9, "C33": 20.7, "C44": 11.2, "C55": 6.5, "C66": 10.3}, "density_g_per_cm3": 3.4, "hydrostatic_bulk_modulus_GPa": 14.8, "bulk_modulus_bounds_GPa": [14.8, 15.7], "shear_modulus_bounds_GPa": [8.1, 8.7], "universal_anisotropy_index": 0.37, "bulk_over_shear_modulus": 1.82, "young_moduli_along_x_y_z_GPa": [20.6, 21.9, 15.0], "linear_compressibilities_along_x_y_z_per_TPa": [25.5, 8.87, 33.3], "longitudinal_sound_speed_km_per_s": 2.79, "transverse_sound_speed_km_per_s": 1.57, "mean_sound_speed_km_per_s": 1.75, "debye_temperature_K": 178, "minimum_lattice_thermal_conductivity_W_per_m_K": 0.39}, "ground_state": {"method": "r²SCAN", "program": "dft", "energy_above_hull_meV_per_atom": 79, "magnetic_order": "none"}, "run_times": {"this_property": ["r²SCAN relaxation in a fixed cell for the elastic constants, 7 runs (36 atoms, 24 k-points): from 62 s (6 steps) to 91 s (5 steps) on 16 vCPUs (Intel Xeon), summing to 9.3 min."]}}